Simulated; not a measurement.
{"formula": "LaCoZn2", "space_group": "Cmcm", "property": "Bader charges", "method": {"name": "r²SCAN, with Bader's analysis of the density", "program": "our DFT code", "known_error": "In our tests on over 100 crystals, our DFT code's and VASP's mean charges of an element differed by 0.01 e in the median, and by about 0.3 e at most, in perchlorates, where our DFT code's match a calculation with all the electrons."}, "notes": ["A Bader charge is not an oxidation state: in a salt it's usually smaller, and in an alloy it also counts how the atoms share the space.", "Our own script averages the atoms' charges, and gives any maximum of the density on a bond between two like atoms of a non-metal or metalloid to those atoms.", "Electrons between the atoms, as in an electride, count as an atom's unless the density has a maximum there.", "The remaining notes are on the crystal's structure and ground state.", "r²SCAN puts the magnetic metals Cr, Fe and Co too low in energy beside many of their compounds, so one that has been made can seem unstable, most of all where that element is among its competing phases.", "r²SCAN can give a metal moments that are too large, or that the real one lacks, and can choose the wrong order."], "caution": "The crystal's structure or ground state is in some doubt; see the notes after the results.", "values": {"mean_charges_e": {"La": 1.27, "Co": -0.57, "Zn": -0.35}, "mean_basin_volumes_Å3": {"La": 22.4, "Co": 15.8, "Zn": 18.0}}, "structure": {"cell": {"a": 3.95, "b": 9.792, "c": 7.676}, "sites": [["La", "4c", 0, 0.0495, 0.25], ["Co", "4c", 0, 0.7941, 0.25], ["Zn", "8f", 0, 0.3331, 0.0485]], "relaxed_in": "r²SCAN", "starting_structure": "a calculated one from the Alexandria database"}, "ground_state": {"method": "r²SCAN", "program": "our DFT code", "energy_above_hull_meV_per_atom": 91, "magnetic_order": "antiferromagnetic", "kind_of_order_is_decided_in_this_method": false}, "notes_on_the_results": {"notes": ["The remaining notes are on the crystal's structure and ground state.", "The magnetic order is undecided, since the lowest states are too close to rank with confidence."]}, "run_times": {"this_property": ["Our DFT code, r²SCAN single point with Bader charges (16 atoms, 320 k-points, spin-polarised): 51 s on 16 vCPUs (AMD EPYC)."]}}